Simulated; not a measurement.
{"formula": "Sr2Cu4Ge3Sb", "space_group": "P-4m2", "property": "relaxed structure and formation energy", "method": {"name": "r²SCAN", "program": "dft", "known_error": "On alloys and other crystals with few anions or none in our tests, it missed measured formation enthalpies by 0.05 eV per atom and volumes by 1.5% on average. Its competing phases and elements may have used any of our builds. Put on one zero, their energies agreed within 0.13 meV per atom in nine of ten, but about one magnetic run in fifty ended in another state."}, "notes": ["A learned potential took the relaxation's first steps, and DFT finished it. No distortion of lower symmetry was looked for, except any that an order of spins or orbitals brings, so the crystal may be unstable against one.", "The values with spin–orbit coupling rest on a further run, with no atom moved. All the others leave it out.", "The hull is built from a list of measured and predicted phases of these elements, in the same method. Most of those were relaxed by a learned potential and then loosely by DFT, which in a few left the potential's cell as it was.", "In our tests the cohesive energies of 22 transition metals missed by 0.4 eV per atom on average, and a compound carries its elements' errors in proportion.", "The states at the Fermi level are averaged over about 0.1 eV.", "A label such as Cu1 counts that element's sites, in the structure's order.", "The formation energy is relative to fcc Sr (ferromagnetic in r²SCAN, unlike the real metal; the moments lower that metal by about 8 meV per Sr atom), fcc Cu, diamond Ge and rhombohedral Sb.", "Our list of phases has no other structure of this formula, so none was compared."], "values": {"formation_energy_eV_per_atom": -0.366, "energy_above_hull_meV_per_atom": 91, "cohesive_energy_eV_per_atom": 3.7, "band_gap_eV": 0.0, "states_at_fermi_level_per_eV_per_atom": 0.39, "unenhanced_sommerfeld_coefficient_mJ_per_K2_per_mol_of_atoms": 0.91, "density_g_per_cm3": 6.58, "volume_Å3_per_atom": 19.42, "magnetic_order": "none", "formation_energy_with_spin_orbit_eV_per_atom": -0.366, "band_gap_with_spin_orbit_eV": 0.0, "states_at_fermi_level_with_spin_orbit_per_eV_per_atom": 0.39, "dimensions_of_bonding": 3, "is_polar": false, "nearest_neighbours_Å": {"Cu–Ge": 2.45, "Cu–Sb": 2.61, "Sr–Cu": 3.26}, "neighbours": {"Sr": "8 Cu (4 at 3.26 and 4 at 3.32 Å), 6 Ge (4 at 3.29 and 2 at 3.47 Å) and 2 Sb at 3.47 Å [1 more Ge at 3.68 Å]", "Cu1 and Cu2": "4 Ge at 2.50 Å, 4 Cu at 3.07 Å and 4 Sr at 3.26 Å", "Cu3": "3 Ge (1 at 2.45 and 2 at 2.61 Å), 2 Sb at 2.61 Å and 4 Sr at 3.32 Å", "Ge1": "4 Cu at 2.61 Å, 4 Sb at 3.07 Å and 4 Sr at 3.47 Å [distorted cuboctahedron]", "Ge2": "5 Cu (1 at 2.45 and 4 at 2.50 Å) and 4 Sr at 3.29 Å [1 more Sr at 3.68 Å]", "Sb": "4 Cu at 2.61 Å, 4 Ge at 3.07 Å and 4 Sr at 3.47 Å [distorted cuboctahedron]"}, "shortest_distances_of_other_pairs_Å": {"Ge–Ge": 3.95}, "lowest_mixture_of_other_formulas": [{"formula": "SrCu2Ge2", "space_group": "I4/mmm", "share_of_atoms": 0.429, "formation_energy_eV_per_atom": -0.403, "structure_is_from": "the Materials Project"}, {"formula": "SrCuSb", "space_group": "P6_3/mmc", "share_of_atoms": 0.3, "formation_energy_eV_per_atom": -0.835, "structure_is_from": "the Materials Project"}, {"formula": "SrCu9Ge4", "space_group": "I4/mcm", "share_of_atoms": 0.2, "formation_energy_eV_per_atom": -0.168, "structure_is_from": "the Materials Project"}, {"formula": "Ge", "share_of_atoms": 0.071}], "energy_above_that_mixture_meV_per_atom": 91}, "structure": {"cell": {"a": 4.342, "c": 10.299}, "sites": [["Sr", "2g", 0, 0.5, 0.2366], ["Cu", "1a", 0, 0, 0], ["Cu", "1b", 0.5, 0.5, 0], ["Cu", "2g", 0, 0.5, 0.6415], ["Ge", "1c", 0.5, 0.5, 0.5], ["Ge", "2g", 0, 0.5, 0.8795], ["Sb", "1d", 0, 0, 0.5]], "relaxed_in": "r²SCAN", "before_relaxation": {"source": "a calculated one from the Alexandria database", "space_group": "P-4m2", "cell": {"a": 4.375, "c": 10.432}, "sites": [["Sr", "2g", 0, 0.5, 0.2368], ["Cu", "1a", 0, 0, 0], ["Cu", "1b", 0.5, 0.5, 0], ["Cu", "2g", 0, 0.5, 0.6427], ["Ge", "1c", 0.5, 0.5, 0.5], ["Ge", "2g", 0, 0.5, 0.8795], ["Sb", "1d", 0, 0, 0.5]]}}, "notes_on_the_results": {"notes": ["No lower state came from starting with parallel spins."]}, "run_times": {"relaxation_and_ground_state": ["The learned potential PET-MAD, first guess at the structure, which DFT may not use (10 atoms): 16 s on 4 vCPUs (AMD EPYC).", "r²SCAN single point, 5 runs (10 atoms): from 26 s (64 k-points, spin-polarised) to 48 s (432 k-points) on 4 vCPUs (Intel Xeon), summing to 2.9 min.", "r²SCAN relaxation (10 atoms, 196 k-points, 5 steps): 38 s on 4 vCPUs (Intel Xeon).", "r²SCAN single point with band energies (10 atoms, 256 k-points, bands at 115 k-points): 10 s on 16 vCPUs (AMD EPYC).", "r²SCAN single point with density of states (10 atoms, 147 k-points, 1,176-point k-mesh for the density of states): 9 s on 16 vCPUs (AMD EPYC).", "r²SCAN+SOC single point with density of states (10 atoms, 147 k-points, 1,176-point k-mesh for the density of states): 36 s on 16 vCPUs (AMD EPYC).", "Together these used 30 vCPU-minutes."]}}